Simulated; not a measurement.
{"formula": "Fe2Ge3", "space_group": "R-3c", "property": "a calculation that gave no result", "of": {"calculation": "magnetocrystalline anisotropy", "settings": {"functional": "r2SCAN", "self-consistent": false}}, "method": {"name": "magnetocrystalline anisotropy, for the crystal as relaxed in r²SCAN", "program": "dft"}, "notes": ["The remaining notes are on the crystal's structure and ground state.", "r²SCAN puts the magnetic metals Cr, Fe and Co too low in energy beside many of their compounds, so one that has been made can seem unstable, most of all where that element is among its competing phases.", "r²SCAN can give a metal moments that are too large, or that the real one lacks, and can choose the wrong order."], "caution": "The crystal's structure or ground state is in some doubt; see the notes after the results.", "structure": {"cell": {"a": 5.466, "c": 18.036}, "sites": [["Fe", "12c", 0, 0, 0.1696], ["Ge", "18e", 0.3549, 0, 0.25]], "relaxed_in": "r²SCAN", "starting_structure": "a calculated one from the Open Quantum Materials Database"}, "ground_state": {"method": "r²SCAN", "program": "dft", "energy_above_hull_meV_per_atom": 243, "magnetic_order": "antiferromagnetic"}, "notes_on_the_results": {"notes": ["The anisotropy is not settled, since the spins' response to spin–orbit coupling comes out unstable. An unstable response may be the method's fault, or the calculated collinear order may be no minimum.", "The remaining notes are on the crystal's structure and ground state.", "Another structure of this formula, one built by analogy with a form of Ru₂Ge₃, in space group Pcca, lies 99 meV per atom below the crystal."]}, "run_times": {"this_calculation": ["r²SCAN single point with force-theorem magnetic anisotropy, stopped by an error, 3 runs (10 atoms, 245 k-points, spin-polarised): 44 to 66 s each on 16 vCPUs, summing to 2.6 min."]}}